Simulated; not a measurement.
{"material": "amorphous Si₀.₇Y₀.₃O₁.₈₅ on 4H-SiC", "family": "amorphous insulators on GaN and silicon carbide", "design": {"channel": "4H-SiC", "host": "Si", "guest": "Y", "share": 0.3, "nitrogen": 0}, "what": "one cell of amorphous Si₀.₇Y₀.₃O₁.₈₅", "formula": "Y12O74Si28", "method": "Quenched from the melt with the learned potential PET-MAD, which also gave the vibrations, and relaxed with its cell in r²SCAN (our DFT code). The gap with vibrations is from one snapshot, so its difference from the gap at rest is noisy. A gap is at Γ. It passes over one filled level for every 20 anions, and up to as many empty ones that are spread over fewer than ten atoms. The optical permittivity is from r²SCAN in VASP.", "check_against_measurements": {"summary": "Barriers for holes were compared with 18 photoemission values from three groups, mostly of simple oxides on GaN. A change of insulator within one group's values was 0.63 eV off, against 1.03 eV for predicting no change, but among the metal oxides alone it was hardly better than predicting no change. Barriers for electrons failed the same check (1.6 eV off, no better than no change), and oxynitrides, the interface's own dipole and the other properties are unchecked.", "properties": {"barrier for holes": {"bar": "missed, with an error in a change of 0.63 eV, where 0.5 was allowed and predicting no change gives 1.03", "least_change_taken_as_resolved": "0.65 eV"}}, "failed": {"barrier for electrons": "an error in a change of 1.63 eV, against a bar of 0.50 and 1.60 for predicting no change"}}, "known_limit": "Against 12 measured cases on GaN and SiC, ten of this method's conduction edges were within about 0.8 eV, as often high as low. MgO's was about 3 eV too low, and that of an oxide of Al and Ti 1.5 eV too high. So a change in the barrier for electrons between insulators was no better than predicting none.", "caveats": ["By our own rule, a cell is partly crystallised if its cations' strongest Bragg peak is over half a perfect crystal's. Glassy ones have 0.15 to 0.4 of it, and some lie between.", "The hybrid's gaps of these glasses can miss those of real films by about 2 eV either way. Silica's is 9.9 eV against a measured 8.9 (Afanas'ev and Stesmans, 2000), and MgO's barriers on GaN are 2.3 eV for holes and 0.1 for electrons, against a measured 1.2 and 2.8 (Supardan and colleagues, 2019)."], "quench_ps": 13.8, "partly_crystallised": false, "density_g_cm3": 3.176, "optical_permittivity_zz": 2.61, "gap_ev": {"r2scan": 5.134, "hse06": 6.239, "dielectric_dependent_pbe0": 8.321, "dielectric_dependent_pbe0_with_vibrations": 7.911}, "cations": {"Si": {"anions_around": 4.0, "median_bond_angstrom": 1.624}, "Y": {"anions_around": 6.5, "median_bond_angstrom": 2.333}}, "largest_force_left_ev_angstrom": 0.063, "structure_from_learned_potential": {"lattice_angstrom": [[11.66, 0.0, 0.0], [0.0, 11.66, 0.0], [0.0, 0.0, 11.66]], "sites_fractional": [["O", 0.2769, 0.4584, 0.5589], ["O", 0.4394, 0.1153, 0.4012], ["O", 0.8651, 0.7168, 0.5926], ["O", 0.8749, 0.2712, 0.9983], ["Si", 0.5941, 0.5296, 0.6837], ["Si", 0.6422, 0.7857, 0.4459], ["Si", 0.9902, 0.1469, 0.7046], ["Si", 0.0975, 0.2412, 0.4656], ["O", 0.1921, 0.4176, 0.0401], ["O", 0.8891, 0.5841, 0.3717], ["O", 0.56, 0.8324, 0.7864], ["Si", 0.6214, 0.1377, 0.9649], ["O", 0.3074, 0.831, 0.4392], ["O", 0.667, 0.257, 0.9106], ["O", 0.2076, 0.9586, 0.5997], ["Y", 0.9058, 0.4988, 0.539], ["Si", 0.7847, 0.2128, 0.5932], ["O", 0.0025, 0.0084, 0.6814], ["O", 0.7731, 0.649, 0.1803], ["Si", 0.0672, 0.4782, 0.0727], ["O", 0.0294, 0.1554, 0.1144], ["Si", 0.8549, 0.9074, 0.1282], ["O", 0.6391, 0.0304, 0.8889], ["Si", 0.5407, 0.2839, 0.68], ["O", 0.3825, 0.9173, 0.2306], ["O", 0.6, 0.3983, 0.7268], ["Si", 0.2937, 0.4611, 0.9535], ["O", 0.1986, 0.5562, 0.3555], ["O", 0.9996, 0.3828, 0.1482], ["O", 0.9269, 0.5801, 0.7474], ["O", 0.3772, 0.724, 0.8512], ["O", 0.1832, 0.8144, 0.2398], ["O", 0.7349, 0.888, 0.4404], ["Si", 0.1981, 0.9166, 0.4669], ["O", 0.4189, 0.4432, 0.3844], ["O", 0.551, 0.6038, 0.79], ["O", 0.0326, 0.4056, 0.7471], ["O", 0.8118, 0.4188, 0.851], ["O", 0.6717, 0.1245, 0.0948], ["Si", 0.612, 0.8764, 0.666], ["Y", 0.3614, 0.5316, 0.2372], ["Y", 0.733, 0.8744, 0.9103], ["O", 0.5487, 0.325, 0.1932], ["Y", 0.6033, 0.7229, 0.1585], ["O", 0.4181, 0.7021, 0.273], ["O", 0.0328, 0.1645, 0.3761], ["O", 0.0786, 0.7983, 0.6904], ["O", 0.7272, 0.5624, 0.6514], ["Y", 0.0566, 0.0177, 0.2588], ["O", 0.5344, 0.9722, 0.6104], ["Y", 0.1885, 0.306, 0.7412], ["Si", 0.1236, 0.9261, 0.7086], ["Y", 0.6128, 0.0557, 0.4724], ["O", 0.3336, 0.5813, 0.017], ["O", 0.835, 0.2419, 0.2132], ["O", 0.067, 0.2122, 0.603], ["O", 0.7239, 0.8639, 0.1118], ["Si", 0.4146, 0.4383, 0.5193], ["Si", 0.3061, 0.1436, 0.375], ["O", 0.9527, 0.8456, 0.2058], ["Y", 0.1219, 0.6287, 0.7416], ["Si", 0.4021, 0.8236, 0.3368], ["O", 0.4804, 0.1609, 0.996], ["Si", 0.7544, 0.1295, 0.2099], ["O", 0.6093, 0.7614, 0.579], ["O", 0.6717, 0.6707, 0.3737], ["O", 0.9996, 0.4983, 0.9509], ["Y", 0.1317, 0.0829, 0.962], ["O", 0.1977, 0.9948, 0.1148], ["O", 0.3122, 0.8054, 0.0489], ["O", 0.2505, 0.4684, 0.8219], ["Si", 0.7686, 0.5885, 0.3017], ["Si", 0.6281, 0.4349, 0.1753], ["O", 0.71, 0.4209, 0.0605], ["O", 0.8471, 0.0254, 0.2121], ["Si", 0.2658, 0.8817, 0.1546], ["O", 0.4016, 0.3716, 0.9609], ["O", 0.4477, 0.3158, 0.5805], ["O", 0.238, 0.227, 0.4669], ["O", 0.8951, 0.9388, 0.9995], ["Si", 0.5161, 0.7208, 0.8546], ["Si", 0.9403, 0.4642, 0.8317], ["Y", 0.0465, 0.6982, 0.2834], ["Si", 0.8133, 0.6631, 0.7082], ["Si", 0.1676, 0.4961, 0.4746], ["Si", 0.94, 0.2605, 0.1221], ["O", 0.0659, 0.8819, 0.4345], ["O", 0.6414, 0.2055, 0.6214], ["O", 0.8216, 0.336, 0.5462], ["O", 0.7448, 0.9117, 0.6919], ["Si", 0.763, 0.3446, 0.959], ["O", 0.7996, 0.0987, 0.5164], ["O", 0.7105, 0.4619, 0.2876], ["Si", 0.4042, 0.2415, 0.9088], ["O", 0.5738, 0.7391, 0.9776], ["O", 0.463, 0.2294, 0.7821], ["O", 0.8594, 0.1871, 0.7105], ["O", 0.5012, 0.532, 0.5791], ["O", 0.0789, 0.3824, 0.4603], ["Si", 0.2889, 0.7055, 0.9571], ["O", 0.3065, 0.1927, 0.2469], ["O", 0.0845, 0.5926, 0.1424], ["O", 0.6551, 0.1229, 0.303], ["O", 0.7732, 0.7185, 0.8224], ["Y", 0.8801, 0.9038, 0.5603], ["O", 0.1648, 0.6882, 0.9073], ["O", 0.2717, 0.2053, 0.8921], ["Y", 0.487, 0.1612, 0.2094], ["O", 0.5333, 0.8527, 0.3809], ["O", 0.0862, 0.575, 0.5547], ["O", 0.0601, 0.1841, 0.8163], ["O", 0.2237, 0.0259, 0.3797], ["O", 0.1701, 0.9627, 0.8301], ["O", 0.5406, 0.5425, 0.1602]]}, "structure_after_r2scan": {"lattice_angstrom": [[11.276, 0.139, -0.07], [0.139, 12.367, -0.058], [-0.07, -0.058, 11.389]], "sites_fractional": [["O", 0.2789, 0.4526, 0.5535], ["O", 0.4421, 0.1167, 0.3885], ["O", 0.894, 0.7251, 0.6361], ["O", 0.8789, 0.2751, 0.0048], ["Si", 0.5965, 0.5313, 0.6733], ["Si", 0.6511, 0.7907, 0.4422], ["Si", 0.9991, 0.1596, 0.7126], ["Si", 0.0986, 0.2424, 0.4631], ["O", 0.2234, 0.4175, 0.0649], ["O", 0.888, 0.5723, 0.3991], ["O", 0.5439, 0.8261, 0.7824], ["Si", 0.6295, 0.1428, 0.955], ["O", 0.3106, 0.8392, 0.44], ["O", 0.6753, 0.2556, 0.9015], ["O", 0.2276, 0.9775, 0.6018], ["Y", 0.9019, 0.4601, 0.5524], ["Si", 0.7835, 0.2001, 0.5915], ["O", 0.0144, 0.0302, 0.6857], ["O", 0.807, 0.6431, 0.1949], ["Si", 0.0828, 0.4544, 0.0832], ["O", 0.0365, 0.1496, 0.1137], ["Si", 0.8459, 0.8991, 0.1336], ["O", 0.6419, 0.034, 0.8876], ["Si", 0.5438, 0.2984, 0.66], ["O", 0.3665, 0.8997, 0.222], ["O", 0.6105, 0.4045, 0.7078], ["Si", 0.3062, 0.4654, 0.9596], ["O", 0.1732, 0.5627, 0.3662], ["O", 0.0208, 0.363, 0.1613], ["O", 0.9252, 0.5786, 0.7796], ["O", 0.3638, 0.7113, 0.8325], ["O", 0.1905, 0.7604, 0.2241], ["O", 0.7531, 0.8788, 0.4462], ["Si", 0.2058, 0.9299, 0.4699], ["O", 0.4024, 0.4677, 0.3628], ["O", 0.5502, 0.6028, 0.7813], ["O", 0.0001, 0.3927, 0.7314], ["O", 0.8049, 0.4259, 0.8654], ["O", 0.6764, 0.1353, 0.0911], ["Si", 0.607, 0.8715, 0.6662], ["Y", 0.3232, 0.5714, 0.233], ["Y", 0.715, 0.8705, 0.9132], ["O", 0.5444, 0.3328, 0.2113], ["Y", 0.6066, 0.7064, 0.1564], ["O", 0.4334, 0.7071, 0.2801], ["O", 0.0262, 0.1665, 0.379], ["O", 0.0827, 0.8408, 0.6846], ["O", 0.7358, 0.5669, 0.6464], ["Y", 0.0433, 0.0176, 0.2676], ["O", 0.5323, 0.9659, 0.6073], ["Y", 0.1833, 0.3218, 0.7495], ["Si", 0.1403, 0.9555, 0.7126], ["Y", 0.6109, 0.0456, 0.4684], ["O", 0.3248, 0.589, 0.0119], ["O", 0.8455, 0.2313, 0.221], ["O", 0.0774, 0.2181, 0.6063], ["O", 0.7116, 0.8541, 0.1274], ["Si", 0.416, 0.4476, 0.4983], ["Si", 0.3037, 0.1371, 0.3567], ["O", 0.9482, 0.8459, 0.217], ["Y", 0.0834, 0.6746, 0.7187], ["Si", 0.4063, 0.8258, 0.334], ["O", 0.4871, 0.1771, 0.9835], ["Si", 0.7603, 0.1293, 0.2096], ["O", 0.6129, 0.7643, 0.5755], ["O", 0.6742, 0.679, 0.3689], ["O", 0.0213, 0.4571, 0.9536], ["Y", 0.1672, 0.0972, 0.9792], ["O", 0.1672, 0.9624, 0.1215], ["O", 0.299, 0.8014, 0.0283], ["O", 0.2468, 0.464, 0.8317], ["Si", 0.7727, 0.5862, 0.3152], ["Si", 0.6148, 0.4388, 0.183], ["O", 0.7012, 0.4108, 0.0697], ["O", 0.8442, 0.0211, 0.2053], ["Si", 0.2479, 0.8552, 0.1481], ["O", 0.4258, 0.3871, 0.9567], ["O", 0.4659, 0.3299, 0.5449], ["O", 0.2413, 0.2267, 0.4451], ["O", 0.8795, 0.917, 0.9993], ["Si", 0.5075, 0.7145, 0.8456], ["Si", 0.9391, 0.4578, 0.8386], ["Y", 0.0173, 0.6827, 0.2659], ["Si", 0.8143, 0.6584, 0.7251], ["Si", 0.1584, 0.4908, 0.4803], ["Si", 0.9502, 0.254, 0.1275], ["O", 0.0684, 0.9027, 0.4405], ["O", 0.6376, 0.2032, 0.6201], ["O", 0.8177, 0.3107, 0.5304], ["O", 0.7414, 0.9028, 0.7052], ["Si", 0.7612, 0.3435, 0.9647], ["O", 0.7988, 0.0838, 0.5272], ["O", 0.7027, 0.4745, 0.2945], ["Si", 0.4152, 0.2654, 0.9012], ["O", 0.5585, 0.7336, 0.9761], ["O", 0.454, 0.26, 0.7629], ["O", 0.8611, 0.1916, 0.714], ["O", 0.5036, 0.5359, 0.5634], ["O", 0.0768, 0.3775, 0.4606], ["Si", 0.2738, 0.7007, 0.9415], ["O", 0.301, 0.1676, 0.2195], ["O", 0.0854, 0.5693, 0.144], ["O", 0.6596, 0.1244, 0.3046], ["O", 0.754, 0.7131, 0.8329], ["Y", 0.8927, 0.9056, 0.5831], ["O", 0.1432, 0.6872, 0.8943], ["O", 0.2787, 0.2314, 0.8998], ["Y", 0.4944, 0.177, 0.2028], ["O", 0.541, 0.8621, 0.3764], ["O", 0.0766, 0.5536, 0.5753], ["O", 0.0699, 0.1921, 0.8293], ["O", 0.2264, 0.0268, 0.3742], ["O", 0.1915, 0.9845, 0.8379], ["O", 0.5303, 0.5426, 0.1541]]}, "run_times": ["r²SCAN and HSE06 on the channel's crystal in our DFT code (8 atoms): 8 s on 16 vCPUs (Intel Xeon).", "melt, quench and vibrations of the glass with PET-MAD, 6 runs (114 atoms): 1,018 to 1,078 s each on 4 vCPUs (Intel Xeon).", "r²SCAN relaxation of the glass in our DFT code, 6 runs (114 atoms): 362 to 572 s each on 16 vCPUs (AMD EPYC, Intel Xeon).", "levels of the glass in our DFT code, once with HSE06 and twice with dielectric-dependent PBE0, 6 runs (114 atoms): 192 to 746 s each on 16 vCPUs (AMD EPYC, Intel Xeon).", "melt and quench of the insulator on the channel with PET-MAD, 10 runs (277 atoms): 970 to 1,846 s each on 16 vCPUs (AMD EPYC, Intel Xeon).", "r²SCAN relaxation of the stack in our DFT code, 10 runs (373 atoms): 137 to 242 s each on 16 vCPUs (AMD EPYC, Intel Xeon)."]}